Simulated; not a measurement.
{"formula": "Gd4Zn5Ge6", "space_group": "Cmc2_1", "property": "Bader charges", "method": {"name": "r²SCAN, with Bader's analysis of the density", "program": "our DFT code", "known_error": "In our tests on over 100 crystals, our DFT code's and VASP's mean charges of an element differed by 0.01 e in the median, and by about 0.3 e at most, in perchlorates, where our DFT code's match a calculation with all the electrons."}, "notes": ["Sites are numbered by element in the order of the structure's list, and are given only where an element's atoms differ by 0.05 e or more.", "A Bader charge is not an oxidation state: in a salt it's usually smaller, and in an alloy it also counts how the atoms share the space.", "Our own script averages the atoms' charges, and gives any maximum of the density on a bond between two like atoms of a non-metal or metalloid to those atoms.", "Electrons between the atoms, as in an electride, count as an atom's unless the density has a maximum there.", "The remaining notes are on the crystal's structure and ground state.", "r²SCAN can choose the wrong magnetic order in a metal."], "caution": "The crystal's structure or ground state is in some doubt; see the notes after the results.", "structure": {"cell": {"a": 4.24, "b": 18.593, "c": 15.393}, "sites": [["Gd", "4a", 0, 0.018, 0], ["Gd", "4a", 0, 0.0319, 0.2618], ["Gd", "4a", 0, 0.1695, 0.8034], ["Gd", "4a", 0, 0.1763, 0.4456], ["Zn", "4a", 0, 0.1509, 0.1269], ["Zn", "4a", 0, 0.2993, 0.1254], ["Zn", "4a", 0, 0.3457, 0.7717], ["Zn", "4a", 0, 0.3507, 0.4809], ["Zn", "4a", 0, 0.4336, 0.1831], ["Ge", "4a", 0, 0.1138, 0.6187], ["Ge", "4a", 0, 0.2205, 0.9886], ["Ge", "4a", 0, 0.2251, 0.2635], ["Ge", "4a", 0, 0.4326, 0.629], ["Ge", "4a", 0, 0.4317, 0.9031], ["Ge", "4a", 0, 0.44, 0.3538]], "relaxed_in": "r²SCAN", "starting_structure": "a measured one from the Crystallography Open Database"}, "values": {"mean_charges_e": {"Gd": 1.53, "Zn": 0.12, "Ge": -1.12}, "charges_of_unlike_sites_e": {"Gd1": 1.53, "Gd2": 1.48, "Gd3": 1.55, "Gd4": 1.54, "Zn1": 0.16, "Zn2": 0.24, "Zn3": 0.05, "Zn4": 0.11, "Zn5": 0.05, "Ge1": -1.11, "Ge2": -1.07, "Ge3": -1.09, "Ge4": -1.07, "Ge5": -1.2, "Ge6": -1.19}, "mean_basin_volumes_Å3": {"Gd": 18.2, "Zn": 16.0, "Ge": 25.1}}, "ground_state": {"method": "r²SCAN", "program": "our DFT code", "energy_above_hull_meV_per_atom": 0, "magnetic_order": "ferrimagnetic", "kind_of_order_is_decided_in_this_method": false}, "notes_on_the_results": {"notes": ["The remaining notes are on the crystal's structure and ground state.", "The magnetic order is undecided, since the lowest states are too close to rank with confidence. Its opposed Gd moments are equal, as in an antiferromagnet, and it counts as ferrimagnetic only because no symmetry relates their sites."]}, "run_times": {"this_property": ["Our DFT code, r²SCAN single point with Bader charges (30 atoms, 160 k-points, spin-polarised): 5.6 min on 16 vCPUs (AMD EPYC)."]}}